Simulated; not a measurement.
{"formula": "PtCu6Au5", "space_group": "Immm", "property": "optical response and colour of a metal", "method": {"name": "r²SCAN", "program": "dft", "known_error": "In our tests on 21 metals, its reflectance near 633 nm missed the measured one by 4 percentage points in the median, but by 19 to 28 in copper, TiN and AuAl₂, and in an earlier test by 38 in VN."}, "notes": ["The spectrum is that of independent particles, without local fields or spin–orbit coupling. The free electrons' damping isn't calculated, but taken as 0.1 eV. The transitions between bands are smeared by 0.1 eV, and their lifetimes, which would smooth peaks and dips, are left out.", "A reflectance is a flat surface's at normal incidence, and the colour is that of its mirror reflection in daylight. They and ε are means over polarisations. The film is free-standing and has that mean ε, and the sunlight is AM1.5G. The sphere is far smaller than the wavelength, and a value for a range is a mean over photon energy.", "r²SCAN puts the filled d bands of Cu and Au too high, so any transitions from them begin too low, in a true metal by some tenths of an eV.", "The lowest plasmon is taken as the first energy at which ε₁ rises through zero with an ε₂ under 2, or under 5 if that zero is sharp."], "structure": {"cell": {"a": 3.976, "b": 7.252, "c": 11.911}, "sites": [["Pt", "2a", 0, 0, 0], ["Cu", "4h", 0, 0.2541, 0.5], ["Cu", "8l", 0, 0.2478, 0.1642], ["Au", "2d", 0.5, 0, 0.5], ["Au", "4i", 0, 0, 0.3331], ["Au", "4j", 0.5, 0, 0.1663]], "relaxed_in": "r²SCAN", "starting_structure": "a calculated one from the Alexandria database"}, "values": {"unscreened_plasma_energy_of_free_electrons_eV": 6.9, "least_unscreened_plasma_energy_over_polarisations_eV": 6.33, "polarisation_of_plasmon_and_onset": "along b", "lowest_plasmon_eV": null, "interband_onset_eV": null, "reflectance_percent": {"450 nm": 54, "550 nm": 63, "633 nm": 68, "650 nm": 69}, "permittivity_at_633_nm": {"ε1": -11, "ε2": 12}, "interband_ε2": {"0.5 eV": 36, "0.75 eV": 41, "1 eV": 33, "1.25 eV": 21, "1.5 eV": 14, "2 eV": 12, "3 eV": 8.2, "5 eV": 5.0}, "plasmonic_quality_−ε1/ε2_at_633_nm": 0.89, "colour_CIELAB": {"L*": 83, "a*": 0, "b*": 9, "C*": 9}, "sunlight_absorbed_by_an_opaque_piece_percent": 28, "daylight_through_a_10_nm_film_percent": 34, "width_of_hyperbolic_range_eV": 0.0, "absorption_of_a_small_sphere_in_water_um2_per_um3": {"400 to 700 nm": 24, "700 to 1350 nm": 3.3}, "mean_interband_ε2_from_800_to_2500_nm": 30}, "ground_state": {"method": "r²SCAN", "program": "dft", "energy_above_hull_meV_per_atom": 0, "magnetic_order": "none"}, "notes_on_the_results": {"notes": ["The free electrons' plasma energy is 6.90 eV (6.3 along a, 7.5 along b and 6.8 along c). The plasmon is given for light polarised along b, where the crystal conducts best. That polarisation's ε₁ first rises through zero at 5.44 eV, but with an ε₂ of 4.2 that is too damped to count as a plasmon. With such a loss a zero counts only if its width is under a fifth of its energy, and this one's width is more than that energy. That polarisation has no plasmon up to 24 eV.", "For light polarised along b, the ε₂ of the transitions between bands is already over 1 at 0.3 eV, the lowest energy that is looked at, so no onset is given.", "At 633 nm, depending on the polarisation, it reflects 69% along a, 67% along b and 68% along c, a contrast of 3 points by the unrounded values.", "The absorption of a small sphere of it in water has no strong, clear peak between 0.5 and 5 eV, but rises to 87 μm² per μm³ by 5 eV. The sphere's plasmon needs ε₁ near −3.5 and a small ε₂.", "From 5.44 eV to 6.81 eV, ε₁ is negative for one polarisation and positive for another, and that is the widest of several such stretches. But to count as hyperbolic it has to be larger in size than ε₂ in both, and no such range is 0.05 eV wide. Within that stretch it comes nearest at 6.03 eV, where ε is −0.59 + 4.3i along a, 0.57 + 4.1i along b and −0.54 + 4.3i along c."]}, "run_times": {"this_property": ["r²SCAN single point with independent-particle optics (12 atoms, 432 k-points, 175 bands, k·p interpolation between the k-points): 3.7 min on 4 vCPUs (AMD EPYC)."]}}